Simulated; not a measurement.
{"material": "amorphous SiO₂/largely crystalline HfO₂ with an oxide layer of 75% C and 25% Al", "family": "dipole layers between amorphous silica and largely crystalline hafnia", "design": {"dopant": "C", "codopant": "Al", "share": 25}, "added_cations_1e14_per_cm2": {"Al": 1.81, "C": 5.44}, "method": "Learned potentials made this structure. NEP89 quenched the two films, and PET-MAD relaxed them, and then, with every mass set to 25 u, melted the middle of the stack at 5000 K, held it at 3200 K for 4.5 ps, cooled it to 1400 K in 9 ps and then to 100 K, and relaxed it. r²SCAN at 500 eV (PAW, Γ point, dipole correction) then relaxed it for up to 12 steps, towards 0.12 eV/Å. Atoms tagged 0 stayed where the potentials put them, and those tagged 2 moved as one body. The undoped stacks' and crystalline oxides' values were calculated beforehand in the DFT code, with the same PAW files. A threshold shift is the vacuum step of a blank, which is the same stack with a layer of HfO₂, less this stack's. In trials with C alone, no chain of bonds joined the silica to the hafnia in 12 of 16 cells. The shift of such a cell is that of two separate faces with the oxide between them, and not of a bonded gate stack. About half of the carbon was free CO₂.", "check_against_measurements": "This method missed its check: for six elements, differences between mean shifts were 0.32 V off, where 0.25 was allowed and predicting no change gives 0.44. That supports a large change's direction, and not its size. The other quantities are unchecked. Measured with Al alone, in other stacks: +40 mV for each 10¹⁴/cm² (Suarez-Segovia et al., IEEE Electron Device Letters), and +0.12 V for 0.56 nm of its oxide (Zheng et al., IEEE Transactions on Electron Devices, 2022). No measured shift was compared for C.", "limits": "There is no silicon channel, gate metal or fixed charge, and the layer was put at the interface by hand. The potentials have no explicit long-range electrostatics. PET-MAD's energies favour large dipoles more than r²SCAN's do, so it probably exaggerates differences between layers. The slab's free faces can set its gap. The melt's height is fixed by an assumed volume for each oxide, which the added thickness mostly repeats.", "note": "This is one small glass. Its step scatters from glass to glass by 0.6 to 1.2 V, depending on the layer, so only the mean of many is a prediction. A state's shares are as the DFT code divides it among the atoms, and another division would give other shares.", "zero_of_the_shifts": "The blank only adds HfO₂ to HfO₂, which should shift nothing, yet its vacuum step lies 0.26 ± 0.05 V from that of the stack with no layer, for an unknown cause. So the zero of these shifts is unsure by about that much, and those from the blank were mostly more negative than the measured ones.", "threshold_shift_of_all_cells_V": {"mean": -0.354, "standard_error": 0.119, "cells": 121, "mean_from_the_stack_with_no_layer": -0.088}, "r2SCAN": {"vacuum_step_hafnia_less_silica_eV": 0.65, "slab_gap_eV": 3.226, "highest_filled_state_shares": {"O": 0.94, "Si": 0.0, "Hf": 0.06, "Al": 0.0, "C": 0.0}, "lowest_empty_state_shares": {"O": 0.65, "Si": 0.35, "Hf": 0.0, "Al": 0.0, "C": 0.0}, "threshold_shift_V": -2.258, "largest_force_left_eV_per_angstrom": 0.228, "dopants": {"Al": {"effective_coordination_number": 4.33, "oxygen_bond_angstrom": 1.802, "share_of_its_oxygens_on_Si": 0.0, "share_of_its_oxygens_on_Hf": 0.78}, "C": {"effective_coordination_number": 2.43, "oxygen_bond_angstrom": 1.219, "share_of_its_oxygens_on_Si": 0.13, "share_of_its_oxygens_on_Hf": 0.27}}, "Si_O_Si_bridges": 46, "oxygens_on_one_Si": 3, "O_O_bonds": 0}, "structure_from_the_learned_potentials": {"cell_angstrom": [10.5, 10.5, 30.0], "elements": "O O O Si O Si O Si O O O Si Si O Si O Si O O Si O O O Si Si O O O Si Si O Si O Si O Si O Si O Si O O Si O Si O O O O Si O O O O O O O O O O Si O Si O Si O O O O O Si O Hf Hf O Hf O O O O O O Hf O Hf Hf O Hf O Hf O O O O O Hf Hf Hf O O Hf O Hf O O O O Hf Hf O O O Hf O O O Hf O O Hf O O O Hf O O O O O O Hf O Hf O O O Hf O O Hf O O Hf O O O O O O Al O C O O C C O C C O O O O C O O Al", "tags": "11101001101000111110100100000011100101010110010010110101001111001000111022211212212212111122111211121212112121212212112221222121211121221212122111111111111111111111111", "positions_angstrom": [[2.663, 5.841, 10.074], [3.734, 1.612, 11.946], [4.288, 0.242, 9.786], [3.048, 6.274, 8.558], [5.93, 6.222, 10.102], [3.704, 4.766, 6.092], [3.866, 1.414, 7.603], [4.063, 0.1, 11.387], [10.308, 9.792, 15.586], [5.513, 8.206, 5.478], [6.615, 5.004, 12.23], [8.765, 9.824, 6.41], [5.03, 0.634, 8.42], [2.208, 0.648, 5.654], [1.826, 8.627, 12.62], [5.513, 10.064, 11.934], [5.678, 7.441, 9.061], [8.195, 9.463, 11.58], [8.627, 1.459, 9.887], [8.962, 6.721, 6.602], [4.356, 6.575, 12.121], [8.94, 5.704, 7.881], [10.147, 10.12, 5.566], [2.949, 5.929, 11.672], [7.987, 1.631, 8.397], [7.657, 6.452, 5.631], [0.04, 3.918, 9.038], [5.44, 9.821, 7.528], [5.764, 9.775, 5.921], [8.961, 4.293, 8.678], [2.834, 9.56, 11.7], [6.667, 9.025, 11.42], [0.875, 1.509, 8.93], [3.611, 1.467, 6.002], [2.461, 5.691, 5.489], [5.887, 6.343, 11.721], [8.666, 0.412, 7.6], [9.093, 1.928, 11.386], [1.766, 6.825, 7.736], [0.583, 10.454, 9.027], [6.324, 6.992, 7.675], [7.872, 4.29, 9.92], [3.696, 3.102, 11.245], [6.371, 1.542, 8.47], [6.106, 6.777, 6.07], [9.511, 0.874, 12.516], [8.414, 3.063, 7.748], [5.112, 5.533, 5.666], [0.113, 9.683, 10.237], [1.471, 6.856, 6.127], [6.327, 8.717, 9.841], [0.262, 8.986, 12.696], [4.819, 0.511, 5.326], [3.139, 4.357, 12.161], [8.879, 8.308, 7.006], [5.284, 3.351, 10.761], [3.632, 4.993, 7.713], [3.628, 3.132, 5.68], [1.919, 7.028, 12.301], [0.028, 2.702, 11.222], [9.362, 9.783, 12.664], [6.62, 7.65, 12.282], [1.202, 9.896, 6.072], [1.726, 8.403, 5.593], [6.853, 3.815, 11.136], [1.096, 9.805, 7.677], [4.09, 7.516, 8.756], [7.354, 10.024, 5.594], [7.756, 2.709, 11.917], [2.511, 3.046, 10.103], [0.914, 2.841, 9.87], [10.402, 6.494, 5.86], [4.129, 9.382, 24.24], [9.386, 9.377, 24.252], [5.276, 0.629, 24.674], [2.944, 9.305, 20.592], [1.706, 4.2, 21.003], [0.349, 2.377, 22.856], [4.495, 7.98, 17.501], [5.601, 5.881, 22.855], [5.272, 4.132, 24.67], [2.151, 9.128, 18.733], [4.125, 5.878, 24.24], [8.132, 2.377, 22.669], [5.908, 0.758, 19.227], [1.467, 0.629, 23.138], [9.593, 0.528, 20.921], [3.276, 6.393, 17.163], [4.163, 4.21, 20.701], [0.368, 7.753, 19.222], [0.352, 9.379, 22.857], [8.127, 5.88, 22.669], [2.022, 0.615, 20.965], [9.468, 3.883, 20.339], [4.476, 5.827, 18.808], [1.462, 7.628, 23.134], [5.721, 4.288, 19.503], [3.992, 2.326, 17.142], [6.885, 7.886, 21.011], [2.836, 0.634, 24.613], [2.81, 2.473, 20.521], [0.029, 7.623, 24.668], [5.675, 7.667, 19.401], [5.271, 7.629, 24.671], [6.959, 5.933, 19.225], [6.964, 0.588, 21.012], [8.09, 0.629, 24.631], [8.671, 5.706, 20.365], [4.126, 2.378, 24.242], [7.073, 9.365, 18.821], [2.874, 5.875, 22.651], [7.964, 1.292, 18.711], [1.463, 4.127, 23.135], [2.88, 9.39, 22.652], [1.979, 6.346, 18.635], [5.607, 9.382, 22.861], [8.585, 2.143, 20.608], [7.244, 6.55, 15.157], [2.832, 4.13, 24.608], [9.384, 2.374, 24.252], [0.347, 5.876, 22.852], [2.217, 7.709, 15.872], [8.086, 7.63, 24.626], [6.717, 4.13, 23.151], [0.028, 4.126, 24.67], [8.605, 9.538, 14.121], [2.879, 2.377, 22.652], [4.164, 7.486, 20.724], [2.832, 7.631, 24.603], [9.771, 6.215, 18.801], [8.429, 9.368, 20.619], [1.638, 7.655, 20.939], [9.381, 5.875, 24.251], [9.531, 7.66, 20.813], [8.086, 4.128, 24.625], [8.136, 9.387, 22.67], [2.926, 5.823, 20.471], [0.033, 0.626, 24.672], [9.659, 9.326, 18.765], [6.721, 0.63, 23.155], [2.437, 9.049, 14.101], [5.606, 2.379, 22.862], [6.716, 7.63, 23.152], [5.676, 2.802, 18.161], [2.802, 2.958, 15.449], [4.625, 9.605, 19.511], [2.853, 9.825, 16.093], [4.929, 6.576, 15.09], [2.679, 2.566, 18.485], [3.622, 9.514, 17.749], [4.006, 4.441, 16.55], [9.125, 9.822, 15.332], [8.176, 10.12, 16.197], [2.178, 5.15, 15.584], [2.467, 8.851, 15.389], [2.923, 4.175, 15.768], [10.222, 2.998, 14.929], [10.379, 3.88, 14.193], [5.566, 0.611, 14.931], [0.014, 4.755, 13.444], [5.5, 1.759, 15.149], [6.993, 3.912, 20.958], [4.624, 0.48, 17.483], [6.096, 6.572, 15.124], [5.601, 9.985, 14.717], [4.606, 1.677, 20.32], [8.422, 10.23, 17.923]]}, "structure_after_r2SCAN": {"cell_angstrom": [10.5, 10.5, 30.0], "elements": "O O O Si O Si O Si O O O Si Si O Si O Si O O Si O O O Si Si O O O Si Si O Si O Si O Si O Si O Si O O Si O Si O O O O Si O O O O O O O O O O Si O Si O Si O O O O O Si O Hf Hf O Hf O O O O O O Hf O Hf Hf O Hf O Hf O O O O O Hf Hf Hf O O Hf O Hf O O O O Hf Hf O O O Hf O O O Hf O O Hf O O O Hf O O O O O O Hf O Hf O O O Hf O O Hf O O Hf O O O O O O Al O C O O C C O C C O O O O C O O Al", "tags": "11101001101000111110100100000011100101010110010010110101001111001000111022211212212212111122111211121212112121212212112221222121211121221212122111111111111111111111111", "positions_angstrom": [[2.686, 5.806, 10.061], [3.744, 1.586, 11.937], [4.322, 0.233, 9.794], [3.048, 6.274, 8.558], [5.918, 6.208, 10.114], [3.704, 4.766, 6.092], [3.866, 1.414, 7.603], [4.101, 0.079, 11.4], [10.41, 9.203, 15.526], [5.513, 8.206, 5.478], [6.634, 4.986, 12.227], [8.765, 9.824, 6.41], [5.03, 0.634, 8.42], [2.208, 0.648, 5.654], [1.892, 8.572, 12.625], [5.557, 10.06, 11.952], [5.678, 7.425, 9.074], [8.228, 9.421, 11.556], [8.628, 1.46, 9.882], [8.962, 6.721, 6.602], [4.357, 6.543, 12.13], [8.94, 5.704, 7.881], [10.147, 10.12, 5.566], [2.957, 5.894, 11.667], [7.987, 1.631, 8.397], [7.657, 6.452, 5.631], [0.04, 3.918, 9.038], [5.44, 9.821, 7.528], [5.764, 9.775, 5.921], [8.961, 4.293, 8.678], [2.898, 9.516, 11.699], [6.696, 9.002, 11.427], [0.865, 1.496, 8.961], [3.611, 1.467, 6.002], [2.461, 5.691, 5.489], [5.89, 6.323, 11.742], [8.666, 0.412, 7.6], [9.091, 1.916, 11.391], [1.766, 6.825, 7.736], [0.576, 10.442, 9.03], [6.324, 6.992, 7.675], [7.874, 4.284, 9.919], [3.701, 3.075, 11.248], [6.371, 1.542, 8.47], [6.106, 6.777, 6.07], [9.518, 0.841, 12.491], [8.414, 3.063, 7.748], [5.112, 5.533, 5.666], [0.056, 9.632, 10.191], [1.471, 6.856, 6.127], [6.328, 8.702, 9.848], [0.354, 9.015, 12.647], [4.819, 0.511, 5.326], [3.14, 4.326, 12.155], [8.879, 8.308, 7.006], [5.284, 3.339, 10.76], [3.632, 4.993, 7.713], [3.628, 3.132, 5.68], [1.907, 6.984, 12.246], [0.013, 2.714, 11.229], [9.419, 9.741, 12.624], [6.633, 7.63, 12.28], [1.202, 9.896, 6.072], [1.726, 8.403, 5.593], [6.854, 3.799, 11.136], [1.096, 9.805, 7.677], [4.09, 7.516, 8.756], [7.354, 10.024, 5.594], [7.755, 2.692, 11.916], [2.507, 3.022, 10.108], [0.908, 2.843, 9.886], [10.402, 6.494, 5.86], [4.272, 8.916, 24.236], [9.529, 8.911, 24.248], [5.419, 0.162, 24.67], [3.079, 8.823, 20.584], [1.858, 3.717, 20.962], [0.492, 1.91, 22.852], [4.624, 7.527, 17.545], [5.744, 5.414, 22.851], [5.415, 3.665, 24.666], [2.289, 8.652, 18.729], [4.268, 5.412, 24.236], [8.275, 1.911, 22.666], [6.08, 0.334, 19.174], [1.61, 0.162, 23.134], [9.724, 0.074, 20.918], [3.39, 5.937, 17.187], [4.318, 3.842, 20.837], [0.452, 7.255, 19.235], [0.495, 8.912, 22.853], [8.27, 5.414, 22.665], [2.295, 0.192, 20.918], [9.622, 3.439, 20.384], [4.535, 5.267, 18.766], [1.605, 7.161, 23.13], [5.778, 3.722, 19.528], [4.167, 1.922, 17.06], [7.024, 7.424, 20.997], [2.979, 0.167, 24.609], [3.037, 2.074, 20.525], [0.172, 7.157, 24.664], [5.837, 7.169, 19.387], [5.414, 7.163, 24.667], [7.008, 5.435, 19.244], [7.086, 0.11, 20.992], [8.233, 0.163, 24.627], [8.74, 5.222, 20.383], [4.269, 1.912, 24.238], [7.202, 8.882, 18.784], [3.018, 5.409, 22.647], [8.099, 0.822, 18.697], [1.606, 3.66, 23.131], [3.024, 8.923, 22.649], [2.061, 5.913, 18.606], [5.75, 8.915, 22.857], [8.728, 1.704, 20.62], [7.791, 6.632, 15.486], [2.975, 3.664, 24.605], [9.527, 1.908, 24.248], [0.49, 5.41, 22.848], [2.59, 7.262, 15.64], [8.229, 7.163, 24.622], [6.86, 3.663, 23.148], [0.172, 3.659, 24.666], [8.69, 9.435, 14.068], [3.022, 1.91, 22.648], [4.304, 7.026, 20.66], [2.976, 7.164, 24.599], [9.821, 5.75, 18.799], [8.561, 8.911, 20.631], [1.77, 7.166, 20.939], [9.524, 5.409, 24.247], [9.656, 7.191, 20.831], [8.229, 3.662, 24.622], [8.279, 8.92, 22.666], [3.038, 5.373, 20.465], [0.176, 0.16, 24.669], [9.793, 8.852, 18.758], [6.864, 0.164, 23.151], [2.548, 8.876, 14.092], [5.749, 1.913, 22.858], [6.859, 7.164, 23.148], [5.86, 2.428, 17.959], [2.82, 2.545, 15.448], [4.747, 9.243, 19.542], [2.982, 9.397, 16.151], [5.549, 6.193, 15.051], [2.943, 2.224, 18.474], [3.778, 9.08, 17.798], [4.117, 4.058, 16.391], [9.245, 9.45, 15.305], [8.344, 9.768, 16.198], [2.133, 4.709, 15.708], [2.683, 8.479, 15.344], [2.946, 3.764, 15.77], [9.809, 3.354, 15.098], [10.083, 4.192, 14.345], [5.579, -0.106, 14.914], [-0.171, 5.023, 13.566], [5.424, 1.055, 14.973], [7.16, 3.458, 20.928], [4.754, 0.057, 17.477], [6.672, 6.419, 15.274], [5.709, 9.254, 14.817], [4.964, 1.562, 20.192], [8.559, 9.757, 17.931]]}, "run_times": ["melt and quench of 2 cells with the learned potential PET-MAD, 64 runs (167 atoms): 2,160 to 5,905 s each on 4 vCPUs (AMD EPYC, Intel Xeon).", "r²SCAN relaxation, 125 runs (167 atoms): 148 to 845 s each on 16 vCPUs (AMD EPYC, Intel Xeon).", "HSE06 single point, 4 runs (167 atoms): 375 to 515 s each on 16 vCPUs (AMD EPYC)."]}